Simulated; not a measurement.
{"formula": "CsRbTc2O8", "space_group": "R-3m", "property": "band gap", "method": {"name": "HSE06, without phonons or spin–orbit coupling, but for the values that name the coupling", "program": "dft"}, "notes": ["Coordinates of k are in the reciprocal axes of the conventional cell."], "values": {"band_gap_eV": 5.07, "gap_type": "indirect", "valence_top_at": "zone-boundary point k = (0.5, 0, 0.5)", "conduction_bottom_at": "zone-boundary point k = (0, 0.5, 1)", "least_direct_gap_eV": 5.2, "least_direct_gap_at": "zone-boundary point k = (0, 0.5, 1)", "band_gap_with_spin_orbit_eV": 5.07}, "structure": {"cell": {"a": 6.15, "c": 21.736}, "sites": [["Cs", "3a", 0, 0, 0], ["Rb", "3b", 0, 0, 0.5], ["Tc", "6c", 0, 0, 0.2362], ["O", "6c", 0, 0, 0.1569], ["O", "18h", 0.1514, 0.8486, 0.2626]], "relaxed_in": "r²SCAN", "starting_structure": "a calculated one from the Alexandria database"}, "ground_state": {"method": "r²SCAN", "program": "dft", "energy_above_hull_meV_per_atom": 19, "band_gap_eV": 4.03, "magnetic_order": "none"}, "notes_on_the_results": {"notes": ["Spin–orbit coupling doesn't change the gap in r²SCAN on this structure, and so is taken not to change HSE06's.", "The remaining notes are on the crystal's structure and ground state.", "The crystal's relaxation began in space group C2/m with 12 atoms in the primitive cell, and ended within 0.03 Å of the higher symmetry of space group R-3m."], "on_the_method": {"known_error": "In our tests on 35 oxides of early transition metals to which it gave over 4 eV, HSE06's gap was always wider than the measured one, mostly an edge of absorption, by 1.0 eV on average."}}, "run_times": {"this_property": ["HSE06 single point with band energies (12 atoms, 3×3×3 k-mesh, bands at 8 k-points): 28 s on 16 vCPUs (Intel Xeon).", "r²SCAN+SOC single point with band energies (12 atoms, 45 k-points, with a search for the band edges over many further k-points): 19 s on 16 vCPUs (Intel Xeon).", "Together these used 13 vCPU-minutes.", "Of these, the runs added for a study of the band edges with spin–orbit coupling (methods run: r²SCAN+SOC) used 5.1 vCPU-minutes.", "A calculation may also rest on runs that weren't added for it."]}}